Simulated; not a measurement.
{"formula": "Na2HfSi2O7", "space_group": "P-1", "property": "point defect", "of": {"defect": "Nb on Hf's site"}, "method": {"name": "HSE06 supercell at one k-point, with the atoms held where r²SCAN left them after a search in PBEsol, and corrected for its size", "program": "VASP 6.6.1, with our DFT code for the band gap and the permittivities, and pydefect 0.10.1 for the correction"}, "notes": ["Charges from +1 to −3 were calculated, in a supercell of 96 atoms whose images lie 10.6 Å apart. There, at one mean-value k-point, away from Γ, VASP relaxed 21 defect structures with PBEsol, and then, with r²SCAN, the best at each charge that the defect held. A relaxation stops, often at its first step in the second functional, once it is predicted to gain under 4 meV more in the first or 8 meV in the second, and that gain is counted. One that runs out of steps may have up to 50 meV left. The size correction (after Kumagai and Oba) uses a static permittivity of 8.0 to 12.0 by axis.", "Where Nb has a partly filled d or f shell, its levels are less sure, since its structures and spins come from semilocal functionals, and a hybrid too can misplace such a shell.", "Each charge's spin was chosen at a k-point that splits degenerate levels, and in PBEsol unless another came close there, so a higher one may be the true one. Only the nearest neighbours are listed, so longer bonds may be left out.", "The remaining notes are on the crystal's structure and ground state.", "The gap in r²SCAN is typically 20 to 30% too narrow, by our tests."], "caution": "Some of these results are doubtful; see the notes after them.", "structure": {"cell": {"a": 5.43, "b": 6.558, "c": 8.839, "alpha": 70.98, "beta": 87.72, "gamma": 86.04}, "sites": [["Na", "2i", 0.2399, 0.3875, 0.1057], ["Na", "2i", 0.2604, 0.1539, 0.5072], ["Hf", "2i", 0.2783, 0.7925, 0.2725], ["Si", "2i", 0.1867, 0.5606, 0.6643], ["Si", "2i", 0.2737, 0.8516, 0.8549], ["O", "2i", 0.0363, 0.0092, 0.7863], ["O", "2i", 0.0978, 0.5062, 0.326], ["O", "2i", 0.2196, 0.6139, 0.8348], ["O", "2i", 0.2167, 0.7804, 0.5138], ["O", "2i", 0.3218, 0.7849, 0.0438], ["O", "2i", 0.3879, 0.3713, 0.6627], ["O", "2i", 0.4738, 0.0701, 0.2463]], "relaxed_in": "r²SCAN", "starting_structure": "a calculated one from the Materials Cloud three-dimensional crystals database, as copied in the data set Massive Atomic Diversity"}, "values": {"host_band_gap_eV": 6.48, "stable_charges": [1, 0, -1], "transition_levels": [{"charges": "+1/0", "above_valence_band_eV": 3.8, "below_conduction_band_eV": 2.68}, {"charges": "0/-1", "above_valence_band_eV": 5.27, "below_conduction_band_eV": 1.21}]}, "ground_state": {"method": "r²SCAN", "program": "our DFT code", "energy_above_hull_meV_per_atom": 0, "magnetic_order": "none"}, "notes_on_the_results": {"notes": ["VASP then ran HSE06 on three of the defect's structures and on the perfect cell, with the atoms held. Those are the states that were stable in r²SCAN or might become so, with any other spin that lay lowest in PBEsol but that neither of the two could hold, and the hybrid hasn't tested any other charge. The valence-band top is the perfect cell's highest level, moved by r²SCAN's step from its k-point to the true top, and the gap of 6.5 eV is HSE06's by our DFT code. These values leave out spin–orbit coupling, which hardly changes the ground state's gap.", "As the Fermi level rises through the gap, the defect's charge goes from +1 to 0, then −1. (+1/0) lies 3.80 eV above the valence-band top and 2.68 eV below the conduction-band bottom. (0/−1) lies 5.27 eV above the valence-band top and 1.21 eV below the conduction-band bottom.", "Counting from the valence-band top, the study from r²SCAN's energies, in the same gap, has (+1/0) at 3.97 eV; (0/−1) at 5.32 eV.", "At a charge of +1, it has 6 O at 1.98 to 2.05 Å, where Hf had 6 O at 2.04 to 2.12 Å. At a charge of 0, with one unpaired electron and 92% of the atoms' spin on one Nb, it has 6 O at 2.01 to 2.15 Å, where Hf had 6 O at 2.04 to 2.12 Å. At a charge of −1, with two unpaired electrons and 96% of the atoms' spin on one Nb, it has 6 O at 2.10 to 2.25 Å, where Hf had 6 O at 2.04 to 2.12 Å.", "HSE06 often makes so wide a gap too narrow, by a few tenths of an eV or, in the widest, by over 2 eV, so levels may lie further from one edge or both than is given, and one just inside the true gap may be missed."], "on_the_method": {"known_error": "Twenty donors' levels were 0.13 eV from measured ones on average, but the eight deeper than 0.1 eV were 0.3 off and the worst 1.2."}}, "run_times": {"this_property": ["Our DFT code, r²SCAN single point (24 atoms, 45 k-points): 7 s on 16 vCPUs (AMD EPYC).", "Our DFT code, HSE06 single point (24 atoms, 18 k-points): 53 s on 16 vCPUs (AMD EPYC).", "Our DFT code, r²SCAN single point with band energies (24 atoms, 72 k-points, bands at 4 k-points): 9 s on 16 vCPUs (AMD EPYC).", "Our DFT code, r²SCAN DFPT Γ-point phonons, permittivity and Born charges with their ground state (24 atoms, 45 k-points, further k-points of its own for the field's response): 70 s on 16 vCPUs (AMD EPYC).", "pydefect, finite-size charge corrections, 24 runs: 2 to 3 s each on 4 vCPUs, summing to 55 s.", "Its runs, timed or not, include those on the perfect crystal, and the semilocal search for the defect's structures."]}}